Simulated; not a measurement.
{"formula": "V12IrSn3", "space_group": "Pmmm", "property": "Mössbauer parameters", "of": {"nucleus": "193Ir"}, "method": {"name": "r²SCAN", "program": "dft", "known_error": "These runs use the DFT code's usual PAW data, as the ground state did."}, "notes": ["The hyperfine field rests on the calculated magnetic order, leaves out its orbital and dipolar parts, which can be as large, and isn't given as a value. It has hardly been tested at this nucleus, and may be several times off.", "Spin–orbit coupling is left out, which can move the gradients at and beside Ir and Sn. In our tests it moved some heavy elements' by next to nothing, and Bi's in Bi₂Se₃ by over half.", "The gradients are those of the magnetic state, whose order, uneven filling of the orbitals or slight distortion can give a site a gradient or an asymmetry that the structure's symmetry forbids.", "The remaining notes are on the crystal's structure and ground state.", "r²SCAN can give a metal moments that are too large, or that the real one lacks, and can choose the wrong order."], "caution": "The crystal's structure or ground state is in some doubt; see the notes after the results.", "structure": {"cell": {"a": 4.912, "b": 4.908, "c": 9.835}, "sites": [["V", "2m", 0, 0.2605, 0], ["V", "2n", 0, 0.248, 0.5], ["V", "2s", 0.5, 0, 0.1146], ["V", "2s", 0.5, 0, 0.3692], ["V", "4x", 0.2566, 0.5, 0.2395], ["Ir", "1f", 0.5, 0.5, 0], ["Sn", "1h", 0.5, 0.5, 0.5], ["Sn", "2q", 0, 0, 0.2487]], "relaxed_in": "r²SCAN", "starting_structure": "a calculated one from the Alexandria database"}, "values": {"sites": {"Ir": {"isomer_shift_mm_per_s": 2.18, "quadrupole_splitting_mm_per_s": -0.19, "Vzz_1e21_V_per_m2": -1.17, "asymmetry": 0.54, "Vzz_axis": "along c", "contact_hyperfine_field_T": null}}}, "ground_state": {"method": "r²SCAN", "program": "dft", "energy_above_hull_meV_per_atom": 40, "magnetic_order": "antiferromagnetic", "kind_of_order_is_decided_in_this_method": false}, "notes_on_the_results": {"notes": ["The parameters are for atoms at rest. Velocities are for the γ ray of 73 keV. The splitting has the sign of eQVzz, for the ground level's tabulated quadrupole moment Q of +751 mb (Stone, IAEA, INDC(NDS)-0833, 2021).", "At Ir the calculation gives a contact hyperfine field of zero.", "By Löwdin's projections in the DFT code, Ir's d orbitals hold 7.85 electrons, and dxy + dx²−y² − (dxz + dyz)/2 − dz² is −0.01, with z along the axis of Vzz. These counts move charge from anions to cations, so they compare only between sites with like neighbours, and to about 0.03 electron. A positive imbalance makes Vzz more positive, but uneven p orbitals, which aren't counted, often outweigh it.", "The isomer shift is against Ir metal, from the density at the nucleus by a straight line that is fitted to the measured shifts of 7 sites. So few sites make the known error itself unsure, and five of them are complex ions, which we calculated in salts of our own choice.", "The remaining notes are on the crystal's structure and ground state.", "In its magnetic order, a distortion shifts atoms by up to 0.01 Å, which is averaged out in the structure that is given."]}, "run_times": {"this_property": ["r²SCAN single point with electric field gradients (32 atoms, 224 k-points, spin-polarised): 7.7 min on 16 vCPUs (Intel Xeon).", "r²SCAN single point with electric field gradients on a coarser k-mesh as a check (32 atoms, 108 k-points, spin-polarised): 5.8 min on 16 vCPUs (Intel Xeon).", "r²SCAN single point (32 atoms, 192 k-points, spin-polarised): 5.0 min on 16 vCPUs (AMD EPYC).", "Together these used 4.9 vCPU-hours."]}}